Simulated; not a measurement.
{"formula": "C15H19NO2", "space_group": "P-1", "property": "orbital make-up of the electronic states", "method": {"name": "r²SCAN+rVV10, with Löwdin's projections of the states", "program": "our DFT code", "known_error": "In our tests on 61 crystals, our DFT code and VASP agreed within 0.05 eV on a centre and 1 point on a share nine times in ten, but another choice of orbitals often changes a share by 10 to 60% of itself, and typically moves a centre by 0.1 eV, or by 0.3 for an early metal's d and 0.7 for a metal's p."}, "notes": ["Our DFT code projects the states on free atoms' orbitals, made orthogonal by Löwdin's method, and our own script averages over energy, so counts and shares are approximate.", "A shell's centre is the mean energy of the middle 80% of its filled states, over all its element's atoms, and its marks are the means around their 10% and 90% points. Its count includes its share of the bonds, so a formally empty shell has one too.", "What a shell has below the lowest energy that is counted, as in the 2s bands of N, O and F, is left out, so its count can be short.", "Energies are from the valence-band top, and states are counted down to −12 eV. A shell may have gaps between its marks, so its centre is a mean and needn't be a level. Weight in a distant band can pull a mark far out, and the centre too.", "The shares of the highest filled and the lowest empty state are means over any states that are degenerate with them. Those within 0.3 eV can differ, since a flatter band nearby can outweigh that state.", "The rest of the states lies in shells that aren't named, such as most elements' outer s, or in no orbital, as between the atoms.", "The remaining notes are on the crystal's structure and ground state.", "In a crystal of molecules, the gap in r²SCAN+rVV10 was typically 35 to 45% narrower than by G₀W₀ in our tests."], "values": {"filled_shells": {"C 2p": {"electrons_per_atom": 2.8, "centre_eV": -4.45, "lower_mark_eV": -8.4, "upper_mark_eV": -1.6}, "H 1s": {"electrons_per_atom": 0.7, "centre_eV": -4.93, "lower_mark_eV": -9.1, "upper_mark_eV": -2.1}, "O 2p": {"electrons_per_atom": 4.5, "centre_eV": -3.1, "lower_mark_eV": -7.0, "upper_mark_eV": -0.5}, "N 2p": {"electrons_per_atom": 3.4, "centre_eV": -4.75, "lower_mark_eV": -9.8, "upper_mark_eV": -0.3}}, "shares_within_0.3_eV_of_the_valence_band_top_percent": {"C 2p": 66, "N 2p": 16, "O 2p": 10, "H 1s": 5, "the rest": 3}, "shares_within_0.3_eV_of_the_conduction_band_bottom_percent": {"C 2p": 68, "H 1s": 12, "O 2p": 4, "N 2p": 3, "the rest": 14}, "shares_of_the_highest_filled_state_percent": {"C 2p": 73, "N 2p": 12, "O 2p": 7, "H 1s": 5, "the rest": 3}, "shares_of_the_lowest_empty_state_percent": {"C 2p": 69, "H 1s": 13, "O 2p": 4, "N 2p": 2, "the rest": 12}}, "structure": {"cell": {"a": 7.972, "b": 8.529, "c": 9.379, "alpha": 99.74, "beta": 98.19, "gamma": 110.06}, "sites": [["C", "2i", -0.0049, 0.3088, 0.1616], ["C", "2i", 0.066, 0.2547, 0.2959], ["C", "2i", 0.1126, 0.3161, 0.0717], ["C", "2i", 0.1542, 0.1355, 0.2245], ["C", "2i", 0.2167, 0.5778, 0.4364], ["C", "2i", 0.2428, 0.4093, 0.3877], ["C", "2i", 0.2548, 0.1841, 0.7262], ["C", "2i", 0.2625, 0.267, 0.1444], ["C", "2i", 0.2864, 0.7537, 0.1981], ["C", "2i", 0.3469, 0.3767, 0.7552], ["C", "2i", 0.3796, 0.4131, 0.2837], ["C", "2i", 0.3894, 0.1103, 0.6691], ["C", "2i", 0.3981, 0.8763, 0.1153], ["C", "2i", 0.4307, 0.7312, 0.3122], ["C", "2i", 0.4422, -0.0036, 0.7622], ["H", "2i", 0.0322, 0.7962, 0.6374], ["H", "2i", 0.0556, 0.019, 0.1469], ["H", "2i", 0.1136, 0.3642, 0.9717], ["H", "2i", 0.1182, 0.6485, 0.8491], ["H", "2i", 0.1047, 0.586, 0.3592], ["H", "2i", 0.124, 0.1438, 0.6479], ["H", "2i", 0.1862, 0.5887, 0.5467], ["H", "2i", 0.1902, 0.6325, 0.1267], ["H", "2i", 0.2093, 0.8148, 0.2594], ["H", "2i", 0.2414, 0.1029, 0.3058], ["H", "2i", 0.2229, 0.1487, 0.8286], ["H", "2i", 0.2945, 0.3735, 0.4864], ["H", "2i", 0.3467, 0.2289, 0.0748], ["H", "2i", 0.3276, 0.9189, 0.8032], ["H", "2i", 0.3183, 0.9364, 0.0567], ["H", "2i", 0.3407, 0.0461, 0.5516], ["H", "2i", 0.4456, 0.8056, 0.0318], ["H", "2i", 0.4854, 0.3729, 0.3341], ["H", "2i", 0.4874, 0.9079, 0.6945], ["O", "2i", 0.2755, 0.4813, 0.7844], ["O", "2i", 0.3811, 0.7234, 0.4503], ["N", "2i", 0.4774, 0.5822, 0.2608]], "relaxed_in": "r²SCAN+rVV10", "starting_structure": "a measured one from the Crystallography Open Database"}, "ground_state": {"method": "r²SCAN+rVV10", "program": "our DFT code", "energy_above_hull_meV_per_atom": 165, "magnetic_order": "none"}, "notes_on_the_results": {"notes": ["The remaining notes are on the crystal's structure and ground state.", "Its volume ends 8% smaller than in the measured structure from which it began. The calculation leaves out thermal and zero-point expansion."]}, "run_times": {"this_property": ["Our DFT code, r²SCAN+rVV10 single point with density of states (74 atoms, 48 k-points, 336-point k-mesh for the density of states): 2.1 min on 16 vCPUs (AMD EPYC)."]}}